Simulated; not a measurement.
{"formula": "Ag3PS4", "space_group": "Pmn2_1", "property": "point defect", "of": {"defect": "interstitial Ag"}, "method": {"name": "r²SCAN supercell at one k-point, searched from several starting structures in PBEsol, corrected for its size, and set against HSE06's band edges", "program": "VASP 6.6.1, with our DFT code for the band edges and the permittivity, and pydefect 0.10.1 for the correction", "known_error": "This sort of defect wasn't checked systematically, but donors' levels deeper than 0.1 eV were 0.4 eV from measured ones on average, and anion vacancies' 0.6 eV; formation energies were 0.5 eV off for Schottky and Frenkel pairs, nearly all in halides, and a like calculation of neutral oxygen vacancies was 0.8 eV off."}, "notes": ["Charges from +3 to −1 were calculated, in a supercell of 48 atoms whose images lie 9.5 Å apart. There, at one mean-value k-point, away from Γ, VASP relaxed nine defect structures with PBEsol, and then, with r²SCAN, the best at each charge that the defect held. A relaxation stops, often at its first step in the second functional, once it is predicted to gain under 4 meV more in the first or 8 meV in the second, and that gain is counted. One that runs out of steps may have up to 50 meV left. The size correction (after Kumagai and Oba) uses a static permittivity of 8.8 to 9.7 by axis.", "Where Ag has a partly filled d or f shell, its levels are less sure, since r²SCAN misplaces such a shell.", "Each charge's spin was chosen in PBEsol, at a k-point that splits degenerate levels, so a higher one may be the true one. Only its likeliest places were calculated, so a lower one may have been missed. Only the nearest neighbours are listed, so longer bonds may be left out.", "The remaining notes are on the crystal's structure and ground state.", "r²SCAN puts Cu's and Ag's filled d levels too high, so such a compound's gap is typically 0.6 to 1.1 eV too narrow, and can close."], "caution": "Some of these results are doubtful; see the notes after them.", "values": {"host_band_gap_eV": 2.24, "stable_charges": [1, -1], "transition_levels": [{"charges": "+1/-1", "above_valence_band_eV": 1.6, "below_conduction_band_eV": 0.64}], "formation_energy_with_fermi_level_at_valence_band_top_eV": {"+1": -0.19, "0": 1.68, "-1": 3.01}, "formation_energy_with_fermi_level_in_mid_gap_eV": 0.93, "growth_for_these_energies": {"favours_the_defect": "most", "chemical_potentials_from_elements_at_0_K_eV": {"Ag": 0.0}, "in_equilibrium_with": ["elemental Ag"]}, "opposite_growth": {"chemical_potentials_from_elements_at_0_K_eV": {"Ag": -0.44}, "in_equilibrium_with": ["elemental S", "solid P₂S₇ from the Materials Project"], "adds_to_formation_energy_eV": 0.44}, "capture_of_a_carrier": {"charge_before": -1, "captures": "hole", "zero_phonon_line_eV": 1.33, "relaxation_energy_eV": 0.53, "mean_phonon_energy_meV": 24, "huang_rhys_factor": null, "classical_barrier_to_nonradiative_capture_eV": 0.3, "emission_peak_if_radiative_eV": 0.8, "emission_width_at_300_K_eV": 0.4}}, "structure": {"cell": {"a": 7.64, "b": 6.902, "c": 6.518}, "sites": [["Ag", "2a", 0, 0.1469, 0], ["Ag", "4b", 0.2245, 0.3006, 0.4476], ["P", "2a", 0, 0.806, 0.4711], ["S", "2a", 0, 0.0776, 0.6022], ["S", "2a", 0, 0.8084, 0.157], ["S", "4b", 0.2202, 0.6577, 0.5694]], "relaxed_in": "r²SCAN", "starting_structure": "a measured one from the Crystallography Open Database"}, "ground_state": {"method": "r²SCAN", "program": "our DFT code", "energy_above_hull_meV_per_atom": 0, "magnetic_order": "none"}, "notes_on_the_results": {"notes": ["Aligned by the mean electrostatic potential, HSE06's valence-band top lies 0.50 eV below r²SCAN's, and its conduction-band bottom 0.24 eV above r²SCAN's, whose gap is 1.51 eV with the supercell's settings. Unless it is said below, a deep level stays put while those edges move, so its depth changes by that edge's shift.", "The level (+1/−1) takes more than one electron at once (negative U), and there the charge 0 lies 0.27 eV higher.", "At a charge of +1, it has 6 S at 2.72 to 3.20 Å and 5 Ag at 2.77 to 3.14 Å. At a charge of −1, it has 4 S at 2.47 to 2.95 Å and 3 Ag at 2.76 to 2.97 Å, and 3 S atoms have moved 0.7 to 0.8 Å off their sites.", "At a charge of −1 the defect can capture a hole from the valence-band top, which frees 1.33 eV. The atoms then move, by 8.8 amu^½ Å in mass-weighted distance, and give 0.53 eV to phonons, so the emission peaks at 0.80 eV. Of that relaxation, 0.07 eV is the correction for the cell's size, mostly for the ions' polarisation beyond it. The motion and its forces are only those within the cell. By the forces that set off that motion, the phonons' mean energy is 24 meV, and so the Huang–Rhys factor is 23. That makes the band 0.26 eV wide at half its height in the cold, and 0.40 eV at 300 K. The two states' parabolas cross 0.30 eV up, which is the classical barrier to capture without light. Any error in HSE06's gap passes into these energies. This capture is at the level (0/−1), 1.33 eV above the valence-band top and 0.91 eV below the conduction-band bottom. That isn't among the levels above, since the state at a charge of 0 misses being stable by 0.27 eV where it comes nearest. In that state, with one unpaired electron and 60% of the atoms' spin on one P, two S and one Ag, it has 5 Ag at 2.74 to 3.17 Å and 6 S at 2.80 to 3.10 Å. Stiff modes rule the phonons' mean energy, and far softer ones the atoms' motion, so that Huang–Rhys factor can't be trusted. In our tests in GaN, this method's emission peaks were 0.15 to 0.9 eV too low.", "These further numbers aren't settled. At a charge of 0 the search for a trapped electron found one that is bound by 0.48 eV, but only 16% of it lies on its leading atom. The distortion that traps the electron costs 0.78 eV, so that its light would peak at 0.99 eV.", "With the Fermi level less than 0.19 eV above the valence-band top its energy is below zero, so it would form until it had pushed the Fermi level back."]}, "run_times": {"this_property": ["Our DFT code, r²SCAN single point (16 atoms, 36 k-points): 15 s on 4 vCPUs (AMD EPYC).", "Our DFT code, HSE06 single point (16 atoms, 36 k-points): 75 s on 16 vCPUs (AMD EPYC).", "Our DFT code, r²SCAN single point with band energies (16 atoms, 54 k-points, bands at 4 k-points): 18 s on 4 vCPUs (AMD EPYC).", "Our DFT code, r²SCAN DFPT Γ-point phonons, permittivity and Born charges with their ground state (16 atoms, 48 k-points, further k-points of its own for the field's response): 1.9 min on 16 vCPUs (AMD EPYC).", "pydefect, finite-size charge corrections, 18 runs: 2 to 3 s each on 4 vCPUs (Intel Xeon), summing to 37 s.", "Its runs, timed or not, include those on the perfect crystal, and any on an element, but not those behind its hull of competing phases."]}}